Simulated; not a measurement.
{"formula": "Rb2RuOs3O12", "space_group": "R-3m", "property": "magnetic ground state among collinear orders", "method": {"name": "r²SCAN", "program": "dft", "known_error": "On oxides and halides that come out as metals without a U in our tests, it told rightly whether a magnet has a net moment or is an antiferromagnet in 25 of 44, and gave moments to 32 of 38 that have no magnetic order. Its competing phases and elements may have used any of our builds. Put on one zero, their energies agreed within 0.13 meV per atom in nine of ten, but about one magnetic run in fifty ended in another state."}, "notes": ["The moments are spins alone, and a site's is that within a sphere whose radius is about 0.4 of its atom's shortest bond. That holds only a third to three quarters of a 4d or 5d ion's spin.", "A label such as O1 counts that element's sites, in the structure's order.", "The values with spin–orbit coupling rest on a further run, with no atom moved and the spins started along c. All the others leave it out.", "Without a U, r²SCAN can turn an insulating oxide or halide with moments into a metal.", "The magnetic orders were compared without spin–orbit coupling, which is strong on Ru and Os, and can change which is lowest.", "r²SCAN can give a metal moments that are too large, or that the real one lacks, and can choose the wrong order."], "caution": "Some of these results are doubtful; see the notes after them.", "values": {"magnetic_order": "antiferromagnetic", "kind_of_order_is_decided_in_this_method": false, "net_moment_μB_per_formula_unit": 0.0, "site_moments_μB": {"Ru": [1.02, -1.02], "Os": [0.59, -0.59], "O1": [0.04, -0.04, 0.0], "O2": [0.09, -0.09, 0.07, -0.07, 0.03, -0.03]}, "with_spin_orbit": {"sizes_of_spin_moments_μB": {"Ru": 1.02, "Os": 0.54}}, "without_it_on_the_same_k_points": {"sizes_of_spin_moments_μB": {"Ru": 1.02, "Os": 0.59}}, "list_of_orders": [{"order": "Os opposed to Ru (spins opposed in all of the Os–Ru pairs at 3.57 Å, none of the Os–Os pairs at 3.58 Å and none at 6.18 Å) (0.4 μB on Os)", "energy_meV_per_magnetic_atom": 0}, {"order": "spins opposed in 5/6 of the Os–Ru pairs at 3.57 Å, 1/3 of the Os–Os pairs at 3.58 Å and 1/3 at 6.18 Å", "energy_meV_per_magnetic_atom": 0.0}, {"order": "spins opposed in 2/3 of the Os–Ru pairs at 3.57 Å, 2/3 of the Os–Os pairs at 3.58 Å and 2/3 at 6.18 Å", "energy_meV_per_magnetic_atom": 2.7}, {"order": "Os opposed to Ru (spins opposed in all of the Os–Ru pairs at 3.57 Å, none of the Os–Os pairs at 3.58 Å and none at 6.18 Å) (0.7 μB on Os)", "energy_meV_per_magnetic_atom": 4.3}, {"order": "the ground state's order (spins opposed in 2/3 of the Os–Ru pairs at 3.57 Å, 2/3 of the Os–Os pairs at 3.58 Å and 1/3 at 6.18 Å)", "energy_meV_per_magnetic_atom": 9.1}]}, "structure": {"cell": {"a": 7.167, "c": 17.404}, "sites": [["Rb", "6c", 0, 0, 0.3753], ["Ru", "3a", 0, 0, 0], ["Os", "9d", 0.5, 0, 0.5], ["O", "18h", 0.1276, 0.8724, 0.1883], ["O", "18h", 0.1289, 0.8711, 0.9373]], "relaxed_in": "r²SCAN", "starting_structure": "a calculated one from the Alexandria database"}, "ground_state": {"method": "r²SCAN", "program": "dft", "energy_above_hull_meV_per_atom": 9}, "notes_on_the_results": {"notes": ["By their coarse meshes of k-points, the list's energies can be several meV off.", "The magnetic order is undecided, since the lowest states are too close to rank with confidence. One of them has a net moment of 3.5 μB per formula unit, and the values are for another. Spins are opposed in 2/3 of the Os–Ru pairs at 3.56 Å and in 2/3 of the Os–Os pairs at 3.58 Å.", "This is the lowest state found from ten collinear starts. The list's distances and energies, per Ru or Os atom, are from rougher runs with fewer k-points, on the structure relaxed from parallel spins. With the two compared states relaxed and with the full k-points, this state lies 29 meV per Ru or Os atom below the state that parallel spins led to. The order that is lowest in the list ends 29 meV per Ru or Os atom above this one. Some spins of a parallel start turned over by themselves, so there is no relaxed parallel state to compare with. The list leaves out further states, from +27 up.", "In its magnetic order, a distortion shifts atoms by up to 0.09 Å, which is averaged out in the structure that is given. Before that averaging, Ru has 6 O (2 at 1.90, 2 at 1.93 and 2 at 1.98 Å); Os has 6 O at 1.87 to 1.93 Å."]}}